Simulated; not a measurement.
{"formula": "Ca6RhPd5", "space_group": "Cmmm", "property": "plasma frequency and Fermi velocity", "method": {"name": "r²SCAN", "program": "The DFT code and BoltzTraP2 26.3.1", "known_error": "In our tests on 28 metals, its plasma frequencies missed the measured ones by 13% in the median and were mostly too high, most of all in the magnets Fe and FeSn, at 1.7 and 2.6 times the measured."}, "notes": ["BoltzTraP2 interpolated the bands from 2498 irreducible k-points. The sums over the Fermi surface are at 300 K, without spin–orbit coupling. The plasma frequency is Drude's, unscreened. All electrons are taken to have one mean free path λ, which isn't calculated. Correlations that make electrons heavier are left out."], "values": {"plasma_frequency_eV": 3.57, "rms_fermi_velocity_1e5_m_per_s": 5.46, "resistivity_times_mean_free_path_1e-16_ohm_m2": 22.2, "lowest_plasma_frequency_eV": 3.37, "highest_plasma_frequency_eV": 3.69, "resistivity_times_mean_free_path_along_best_axis_1e-16_ohm_m2": 20.8, "resistivity_times_mean_free_path_along_worst_axis_1e-16_ohm_m2": 25.1}, "structure": {"cell": {"a": 4.925, "b": 14.769, "c": 6.972}, "sites": [["Ca", "4k", 0, 0, 0.2472], ["Ca", "8n", 0, 0.3353, 0.2489], ["Rh", "2b", 0.5, 0, 0], ["Pd", "2c", 0.5, 0, 0.5], ["Pd", "4i", 0, 0.1667, 0], ["Pd", "4j", 0, 0.1682, 0.5]], "relaxed_in": "r²SCAN", "starting_structure": "a calculated one from the Alexandria database"}, "ground_state": {"method": "r²SCAN", "program": "dft", "energy_above_hull_meV_per_atom": 37, "magnetic_order": "none"}, "notes_on_the_results": {"notes": ["The plasma frequency is 3.69 eV along a, 3.65 along b and 3.37 along c, with a root mean square of 3.57. On their own k-mesh, these sums have 0.35 states per eV and atom at the Fermi level.", "The resistivity times λ is 20.8 × 10⁻¹⁶ Ω m² along a, 21.1 along b and 25.1 along c, with a harmonic mean of 22.2."]}, "run_times": {"this_property": ["r²SCAN single point with band energies, 11 runs (12 atoms, 200 k-points): from 15 s (bands at 70 k-points) to 38 s (bands at 833 k-points) on 16 vCPUs (AMD EPYC), summing to 5.5 min.", "BoltzTraP2, band interpolation and Boltzmann transport, 5 runs (12 atoms, 7 bands): from 7 s (70 irreducible k-points) to 55 s (2,498 irreducible k-points) on 4 vCPUs (AMD EPYC), summing to 95 s.", "Together these used 94 vCPU-minutes."]}}